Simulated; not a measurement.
{"material": "amorphous Ti₀.₈Ba₀.₂O₁.₈ on GaN", "family": "amorphous insulators on GaN and silicon carbide", "design": {"channel": "GaN", "host": "Ti", "guest": "Ba", "share": 0.2, "nitrogen": 0}, "what": "one cell of amorphous Ti₀.₈Ba₀.₂O₁.₈", "formula": "Ba7Ti28O63", "method": "Quenched from the melt with the learned potential PET-MAD, which also gave the vibrations, and relaxed with its cell in r²SCAN (our DFT code). The gap with vibrations is from one snapshot, so its difference from the gap at rest is noisy. A gap is at Γ. It passes over one filled level for every 20 anions, and up to as many empty ones that are spread over fewer than ten atoms. The number of empty levels that are passed over is 1 in r²SCAN, 0 in HSE06, and in dielectric-dependent PBE0 0 at rest and 2 in the snapshot. So those four gaps may not all end on the same level. With no empty level passed over in each, and the same filled ones, the gaps would be 3.45, 4.65, 5.50 and 4.98 eV. Our DFT code is version 0.2.0, and VASP is version 6.6.1, in our patched build r10. PET-MAD gives forces in two ways, as the gradient of its energy and by a quicker direct prediction, which needn't agree with it. This cell was quenched with the gradient, and the glasses in the method's own check against measurements with the direct forces. The optical permittivity is from r²SCAN in VASP.", "check_against_measurements": {"summary": "Barriers for holes were compared with 18 photoemission values from three groups, mostly of simple oxides on GaN. A change of insulator within one group's values was 0.63 eV off, against 1.03 eV for predicting no change, but among the metal oxides alone it was hardly better than predicting no change. Barriers for electrons failed the same check (1.6 eV off, no better than no change), and oxynitrides, the interface's own dipole and the other properties are unchecked.", "properties": {"barrier for holes": {"bar": "missed, with an error in a change of 0.63 eV, where 0.5 was allowed and predicting no change gives 1.03", "least_change_taken_as_resolved": "0.65 eV"}}, "failed": {"barrier for electrons": "an error in a change of 1.63 eV, against a bar of 0.50 and 1.60 for predicting no change"}}, "known_limit": "Against 12 measured cases on GaN and SiC, ten of this method's conduction edges were within about 0.8 eV, as often high as low. MgO's was about 3 eV too low, and that of an oxide of Al and Ti 1.5 eV too high. So a change in the barrier for electrons between insulators was no better than predicting none.", "caveats": ["By our own rule, a cell is partly crystallised if its cations' strongest Bragg peak is over half a perfect crystal's. Glassy ones have 0.15 to 0.4 of it, and some lie between.", "The hybrid's gaps of these glasses can miss those of real films by about 2 eV either way. Silica's is 9.9 eV against a measured 8.9 (Afanas'ev and Stesmans, 2000), and MgO's barriers on GaN are 2.3 eV for holes and 0.1 for electrons, against a measured 1.2 and 2.8 (Supardan and colleagues, 2019)."], "quench_ps": 14.4, "partly_crystallised": false, "density_g_cm3": 3.563, "optical_permittivity_zz": 3.872, "gap_ev": {"r2scan": 3.506, "hse06": 4.646, "dielectric_dependent_pbe0": 5.496, "dielectric_dependent_pbe0_with_vibrations": 5.186}, "cations": {"Ba": {"anions_around": 6.429, "median_bond_angstrom": 2.749}, "Ti": {"anions_around": 5.0, "median_bond_angstrom": 1.88}}, "largest_force_left_ev_angstrom": 0.038, "structure_from_learned_potential": {"lattice_angstrom": [[11.585, 0.0, 0.0], [0.0, 11.585, 0.0], [0.0, 0.0, 11.585]], "sites_fractional": [["Ba", 0.2326, 0.613, 0.7104], ["Ti", 0.2639, 0.1854, 0.3167], ["Ba", 0.2928, 0.2428, 0.6544], ["Ti", 0.9916, 0.0905, 0.2625], ["Ti", 0.5285, 0.9702, 0.6297], ["O", 0.5536, 0.7997, 0.6279], ["O", 0.7904, 0.8414, 0.9022], ["Ti", 0.5337, 0.0733, 0.4004], ["O", 0.8617, 0.5711, 0.2239], ["O", 0.7833, 0.0181, 0.027], ["O", 0.3092, 0.3096, 0.2433], ["O", 0.1526, 0.1135, 0.2343], ["O", 0.8752, 0.4451, 0.7232], ["Ti", 0.2821, 0.4266, 0.3998], ["O", 0.5662, 0.9525, 0.0018], ["O", 0.0035, 0.9463, 0.9008], ["O", 0.7643, 0.6684, 0.7034], ["O", 0.1573, 0.0419, 0.688], ["Ti", 0.4634, 0.8872, 0.9068], ["O", 0.7699, 0.795, 0.2661], ["Ti", 0.7865, 0.2213, 0.8111], ["O", 0.5464, 0.7433, 0.8617], ["Ba", 0.8809, 0.3939, 0.0778], ["O", 0.9271, 0.7752, 0.0972], ["Ti", 0.9077, 0.9176, 0.0247], ["O", 0.1713, 0.329, 0.8272], ["Ti", 0.8694, 0.5706, 0.8243], ["Ti", 0.7737, 0.5233, 0.355], ["O", 0.8814, 0.1955, 0.2232], ["O", 0.3904, 0.0938, 0.3367], ["O", 0.3336, 0.9717, 0.8565], ["O", 0.942, 0.848, 0.6564], ["O", 0.6969, 0.2783, 0.6959], ["O", 0.3214, 0.8056, 0.6148], ["O", 0.7473, 0.2623, 0.9507], ["Ti", 0.169, 0.4155, 0.9588], ["Ti", 0.3024, 0.6662, 0.0453], ["O", 0.3729, 0.7955, 0.9996], ["O", 0.2251, 0.5765, 0.9406], ["O", 0.002, 0.1835, 0.4026], ["Ti", 0.8716, 0.2731, 0.3773], ["O", 0.4913, 0.9213, 0.4617], ["O", 0.519, 0.5585, 0.6897], ["O", 0.5682, 0.9607, 0.7842], ["Ti", 0.8513, 0.7304, 0.5816], ["Ti", 0.3807, 0.4302, 0.1497], ["Ti", 0.7685, 0.915, 0.3639], ["Ti", 0.0202, 0.5036, 0.5173], ["O", 0.1669, 0.8148, 0.7738], ["O", 0.9896, 0.635, 0.5938], ["Ti", 0.1943, 0.6627, 0.3064], ["O", 0.7755, 0.5551, 0.9388], ["O", 0.9763, 0.6877, 0.8425], ["O", 0.4801, 0.639, 0.4819], ["O", 0.1472, 0.5333, 0.4277], ["O", 0.5936, 0.0975, 0.5543], ["Ti", 0.912, 0.7191, 0.2399], ["Ti", 0.2631, 0.9375, 0.7146], ["O", 0.9115, 0.9765, 0.3471], ["O", 0.9491, 0.2266, 0.7826], ["O", 0.3881, 0.028, 0.6432], ["O", 0.7875, 0.2128, 0.4868], ["O", 0.0918, 0.3296, 0.056], ["O", 0.2961, 0.7506, 0.3823], ["Ba", 0.6416, 0.6748, 0.0783], ["Ti", 0.7038, 0.9634, 0.8942], ["Ti", 0.0143, 0.8269, 0.7945], ["O", 0.6366, 0.5471, 0.2886], ["O", 0.5282, 0.3637, 0.1664], ["O", 0.0859, 0.4089, 0.6247], ["O", 0.6515, 0.014, 0.3127], ["O", 0.9938, 0.0092, 0.1196], ["O", 0.6467, 0.4302, 0.484], ["O", 0.5763, 0.2321, 0.3748], ["O", 0.7525, 0.3625, 0.2886], ["O", 0.7756, 0.8622, 0.5098], ["O", 0.4251, 0.5801, 0.0987], ["Ti", 0.5976, 0.6893, 0.7248], ["Ba", 0.1431, 0.1108, 0.9787], ["Ba", 0.6517, 0.1591, 0.1298], ["Ti", 0.5838, 0.3863, 0.3142], ["O", 0.444, 0.4346, 0.3777], ["O", 0.3264, 0.4691, 0.5518], ["O", 0.4925, 0.3228, 0.5959], ["O", 0.3193, 0.379, 0.0209], ["O", 0.2039, 0.7099, 0.1572], ["O", 0.0429, 0.7186, 0.3236], ["Ti", 0.0102, 0.3703, 0.7632], ["Ba", 0.9377, 0.0647, 0.5946], ["O", 0.0079, 0.4701, 0.89], ["Ti", 0.4131, 0.779, 0.4903], ["O", 0.7728, 0.0661, 0.7904], ["Ti", 0.6344, 0.2745, 0.5545], ["Ti", 0.4901, 0.4896, 0.5437], ["O", 0.9128, 0.426, 0.427], ["O", 0.2711, 0.5185, 0.2586], ["O", 0.2308, 0.2782, 0.4438], ["O", 0.8175, 0.6435, 0.4494]]}, "structure_after_r2scan": {"lattice_angstrom": [[11.332, 0.181, -0.046], [0.181, 11.403, -0.007], [-0.046, -0.007, 11.939]], "sites_fractional": [["Ba", 0.2126, 0.616, 0.7121], ["Ti", 0.2613, 0.1882, 0.313], ["Ba", 0.2824, 0.2357, 0.6302], ["Ti", 0.9905, 0.073, 0.2734], ["Ti", 0.5374, 0.96, 0.6271], ["O", 0.538, 0.7881, 0.636], ["O", 0.8198, 0.8646, 0.8831], ["Ti", 0.5329, 0.0748, 0.4052], ["O", 0.8703, 0.5691, 0.2234], ["O", 0.7866, 0.0283, 0.0225], ["O", 0.3265, 0.2681, 0.2068], ["O", 0.1532, 0.1001, 0.2422], ["O", 0.8528, 0.426, 0.7617], ["Ti", 0.2704, 0.4488, 0.4094], ["O", 0.5679, 0.9751, 0.9848], ["O", 0.0266, 0.9463, 0.9205], ["O", 0.7645, 0.6606, 0.7141], ["O", 0.1596, 0.0445, 0.6617], ["Ti", 0.4723, 0.8874, 0.9012], ["O", 0.7613, 0.7792, 0.2736], ["Ti", 0.7941, 0.2573, 0.808], ["O", 0.5513, 0.7349, 0.8659], ["Ba", 0.9026, 0.3857, 0.0818], ["O", 0.9034, 0.7723, 0.0848], ["Ti", 0.9113, 0.9233, 0.025], ["O", 0.1861, 0.354, 0.8029], ["Ti", 0.8684, 0.5684, 0.8425], ["Ti", 0.7864, 0.5195, 0.3484], ["O", 0.8859, 0.1885, 0.2302], ["O", 0.3738, 0.0951, 0.3792], ["O", 0.3366, 0.9593, 0.8444], ["O", 0.9158, 0.857, 0.6725], ["O", 0.6807, 0.2831, 0.6981], ["O", 0.3032, 0.8051, 0.6], ["O", 0.7585, 0.2786, 0.9482], ["Ti", 0.1831, 0.4146, 0.9449], ["Ti", 0.3047, 0.674, 0.0411], ["O", 0.3903, 0.8023, 0.0092], ["O", 0.2316, 0.5817, 0.9375], ["O", 0.0056, 0.1648, 0.4086], ["Ti", 0.8792, 0.2684, 0.3792], ["O", 0.5015, 0.9103, 0.4642], ["O", 0.5185, 0.5484, 0.6908], ["O", 0.5868, 0.9512, 0.7766], ["Ti", 0.8504, 0.7303, 0.5974], ["Ti", 0.3757, 0.4221, 0.1532], ["Ti", 0.7552, 0.9018, 0.3693], ["Ti", 0.0033, 0.5295, 0.5062], ["O", 0.1502, 0.8268, 0.7653], ["O", 0.9989, 0.6552, 0.6058], ["Ti", 0.1916, 0.6714, 0.2933], ["O", 0.7828, 0.5623, 0.9595], ["O", 0.9808, 0.6851, 0.843], ["O", 0.477, 0.6344, 0.4843], ["O", 0.1374, 0.5611, 0.4281], ["O", 0.6029, 0.091, 0.5492], ["Ti", 0.9085, 0.7244, 0.2258], ["Ti", 0.258, 0.9321, 0.7026], ["O", 0.8969, 0.9643, 0.3527], ["O", 0.9631, 0.2282, 0.772], ["O", 0.3967, 0.0209, 0.6446], ["O", 0.7916, 0.2234, 0.4922], ["O", 0.1117, 0.3118, 0.0308], ["O", 0.3006, 0.7518, 0.3671], ["Ba", 0.6261, 0.6676, 0.0921], ["Ti", 0.715, 0.9846, 0.8812], ["Ti", 0.9953, 0.8337, 0.8071], ["O", 0.6392, 0.5522, 0.3009], ["O", 0.5343, 0.3757, 0.1733], ["O", 0.0537, 0.4249, 0.6165], ["O", 0.6412, 0.0063, 0.3079], ["O", 0.9963, 0.9907, 0.1369], ["O", 0.6387, 0.4251, 0.487], ["O", 0.5748, 0.2285, 0.3696], ["O", 0.7545, 0.3624, 0.293], ["O", 0.7624, 0.8425, 0.5102], ["O", 0.4158, 0.5807, 0.1088], ["Ti", 0.595, 0.6798, 0.7306], ["Ba", 0.1768, 0.0834, 0.0195], ["Ba", 0.6493, 0.1625, 0.1314], ["Ti", 0.5815, 0.3915, 0.3225], ["O", 0.4322, 0.433, 0.3756], ["O", 0.3156, 0.477, 0.5563], ["O", 0.4816, 0.3157, 0.5839], ["O", 0.3329, 0.384, 0.0159], ["O", 0.1993, 0.7168, 0.1474], ["O", 0.0397, 0.7371, 0.3091], ["Ti", 0.0157, 0.3732, 0.76], ["Ba", 0.9338, 0.0674, 0.5994], ["O", 0.014, 0.4704, 0.8918], ["Ti", 0.4076, 0.7773, 0.4863], ["O", 0.7804, 0.0926, 0.7928], ["Ti", 0.6347, 0.269, 0.5571], ["Ti", 0.486, 0.4846, 0.5499], ["O", 0.9323, 0.4174, 0.4073], ["O", 0.254, 0.5101, 0.2561], ["O", 0.2174, 0.3016, 0.4196], ["O", 0.8452, 0.6119, 0.4691]]}, "run_times": ["r²SCAN and HSE06 on the channel's crystal in our DFT code (4 atoms): 11 s on 16 vCPUs (Intel Xeon).", "melt and quench of the insulator on the channel with PET-MAD, 10 runs (289 atoms): 745 to 2,217 s each on 16 vCPUs (AMD EPYC, Intel Xeon).", "r²SCAN relaxation of the stack in our DFT code, 10 runs (379 atoms): 471 to 1,445 s each on 16 vCPUs (AMD EPYC).", "melt, quench and vibrations of the glass with PET-MAD, on its energy's gradient, 6 runs (98 atoms): 2,930 to 3,480 s each on 4 vCPUs (AMD EPYC).", "r²SCAN relaxation of the glass in our DFT code, 6 runs (98 atoms): 187 to 525 s each on 16 vCPUs (AMD EPYC).", "levels of the glass in our DFT code, once with HSE06 and twice with dielectric-dependent PBE0, 6 runs (98 atoms): 296 to 699 s each on 16 vCPUs (AMD EPYC, Intel Xeon)."]}